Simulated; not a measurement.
{"formula": "Pd5Al2Si", "space_group": "Pbam", "property": "Bader charges", "method": {"name": "r²SCAN, with Bader's analysis of the density", "program": "our DFT code", "known_error": "In our tests on over 100 crystals, our DFT code's and VASP's mean charges of an element differed by 0.01 e in the median, and by about 0.3 e at most, in perchlorates, where our DFT code's match a calculation with all the electrons."}, "notes": ["Sites are numbered by element in the order of the structure's list, and are given only where an element's atoms differ by 0.05 e or more.", "A Bader charge is not an oxidation state: in a salt it's usually smaller, and in an alloy it also counts how the atoms share the space.", "Our own script averages the atoms' charges, and gives any maximum of the density on a bond between two like atoms of a non-metal or metalloid to those atoms.", "Electrons between the atoms, as in an electride, count as an atom's unless the density has a maximum there."], "structure": {"cell": {"a": 5.404, "b": 10.346, "c": 4.065}, "sites": [["Pd", "2a", 0, 0, 0], ["Pd", "4g", 0.1139, 0.2773, 0], ["Pd", "4h", 0.1766, 0.5995, 0.5], ["Al", "4h", 0.1379, 0.8519, 0.5], ["Si", "2c", 0, 0.5, 0]], "relaxed_in": "r²SCAN", "starting_structure": "a calculated one from the Alexandria database"}, "values": {"mean_charges_e": {"Pd": -0.91, "Al": 1.83, "Si": 0.89}, "charges_of_unlike_sites_e": {"Pd1": -0.83, "Pd2": -0.92, "Pd3": -0.94}, "mean_basin_volumes_Å3": {"Pd": 18.0, "Al": 6.6, "Si": 10.4}}, "ground_state": {"method": "r²SCAN", "program": "our DFT code", "energy_above_hull_meV_per_atom": 30, "magnetic_order": "none"}, "run_times": {"this_property": ["Our DFT code, r²SCAN single point with Bader charges (16 atoms, 384 k-points): 23 s on 16 vCPUs (AMD EPYC)."]}}